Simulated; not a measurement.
{"formula": "HfO2", "space_group": "P2_1/c", "property": "point defect", "of": {"defect": "Hf vacancy"}, "method": {"name": "HSE06 supercell at one k-point, with the atoms relaxed from where r²SCAN left them after a search in PBEsol, and corrected for its size, with r²SCAN's changes of energy in a larger supercell of 144 atoms", "program": "VASP 6.6.1, with our DFT code for the band gap and the permittivities, and pydefect 0.10.1 for the correction", "known_error": "This sort of defect wasn't checked systematically, but donors' levels deeper than 0.1 eV were 0.3 eV from measured ones on average, and anion vacancies' 0.5 eV; it binds localised holes less deeply than our study in r²SCAN, by up to 2 eV in the widest gaps; those tests had no larger supercell and no relaxation in the hybrid."}, "notes": ["Charges from +2 to −4 were calculated, in a supercell of 72 atoms whose images lie 9.5 Å apart. There, at one mean-value k-point, away from Γ, VASP relaxed 65 defect structures with PBEsol, and then, with r²SCAN, the best at each charge that the defect held. A relaxation stops, often at its first step in the second functional, once it is predicted to gain under 4 meV more in the first or 8 meV in the second, and that gain is counted. One that runs out of steps may have up to 50 meV left. The size correction (after Kumagai and Oba) uses a static permittivity of 15 to 20 by axis.", "At a charge of −2 or above, the vacancy's holes can bond the anions around it in many ways. So further starting structures brought those anions together, or moved one towards the empty site. The most promising new structures, if any, were also relaxed in r²SCAN, and count where it finds them clearly lower. A still lower one isn't ruled out.", "Only the nearest neighbours are listed, so longer bonds may be left out.", "The remaining notes are on the crystal's structure and ground state.", "The gap in r²SCAN is typically 20 to 30% too narrow, by our tests."], "caution": "Some of these results are doubtful; see the notes after them.", "values": {"host_band_gap_eV": 5.72, "stable_charges": [1, 0, -4], "further_charges_may_be_stable": true, "transition_levels": [{"charges": "+1/0", "above_valence_band_eV": 0.62, "below_conduction_band_eV": 5.1}, {"charges": "0/-4", "above_valence_band_eV": 1.97, "below_conduction_band_eV": 3.74}]}, "structure": {"cell": {"a": 5.115, "b": 5.181, "c": 5.296, "beta": 99.48}, "sites": [["Hf", "4e", 0.2238, 0.0419, 0.2918], ["O", "4e", 0.0519, 0.7424, 0.5216], ["O", "4e", 0.4302, 0.1667, 0.6556]], "relaxed_in": "r²SCAN", "starting_structure": "a measured one from the Crystallography Open Database"}, "ground_state": {"method": "r²SCAN", "program": "our DFT code", "energy_above_hull_meV_per_atom": 0, "magnetic_order": "none"}, "notes_on_the_results": {"notes": ["VASP then relaxed the perfect cell and eight of the defect's structures in HSE06, on the same lattice. The perfect cell's atoms moved by up to 0.01 Å, which gained 0.02 eV, and the defect's structures were given the same moves beforehand. The valence-band top is the perfect cell's highest level, moved by r²SCAN's step from its k-point to the true top. The gap of 5.72 eV is HSE06's by our DFT code on r²SCAN's structure, plus the 0.03 eV by which relaxing widened it at the cell's k-point. These values leave out spin–orbit coupling, which hardly changes the ground state's gap.", "With r²SCAN, VASP also relaxed the states that are stable or nearly so in a larger supercell, of 144 atoms whose images lie 12.4 Å apart, and corrected them likewise. That changed their energies by +0.17 eV at +1, +0.08 eV at 0, +0.14 eV at −1, +0.14 eV at −2, +0.10 eV at −3 and +0.06 eV at −4. HSE06 wasn't run in that cell, and its energies at those charges are given the same changes.", "As the Fermi level rises through the gap, the defect's charge goes from +1 to 0, then −4. (+1/0) lies 0.62 eV above the valence-band top and 5.10 eV below the conduction-band bottom. (0/−4) lies 1.97 eV above the valence-band top and 3.74 eV below the conduction-band bottom. It takes more than one electron at once (negative U), and there the charge −1 lies 0.08 eV higher, −2 lies 0.14 eV higher and −3 lies 0.24 eV higher.", "Counting from the valence-band top, the study from r²SCAN's energies, in HSE06's gap of 5.69 eV on r²SCAN's structure, has (+1/0) at 0.58 eV; (0/−3) at 1.76 eV; (−3/−4) at 2.09 eV. That study's energy at a charge of −3 isn't plain r²SCAN's, whose self-interaction tends to spread a carrier. The trapped hole's energy is taken from its orbital, as calculated in the same structure without that carrier.", "At a charge of −4, its 7 nearest O (at first 2.04 to 2.25 Å away) move about 0.2 Å outwards. At a charge of 0, one O atom nearby moves 1.7 Å towards the site, and then has 2 O at 1.42 Å. At a charge of +1, with one unpaired electron and 77% of the atoms' spin on two O, one O atom nearby moves 2.0 Å, into the empty site, and then has 2 O at 1.31 to 1.37 Å.", "At a charge of −2 it can rearrange, but the best such structure that was found misses being stable by 0.14 eV where it comes nearest: its 7 nearest O (at first 2.04 to 2.25 Å away) move by up to 0.3 Å outwards and 0.1 Å inwards, and two O have formed a bond of 1.47 Å.", "At a charge of +2 the run of a structure that isn't among the stable ones in r²SCAN didn't finish soundly, and is left out.", "The defect's own relaxation in HSE06 gained 0.09 eV at +1, 0.07 eV at 0, 0.05 eV at −1, 0.03 eV at −2, 0.01 eV at −3 and 0.01 eV at −4. With self-interaction taken out, the study in r²SCAN traps a hole 2.09 eV from the valence-band top, at a charge of −3. Methods can differ by half an eV or more on such a carrier, even on one structure.", "The following capture's numbers are only for information, and aren't settled, since one of its two states isn't counted as stable. At a charge of 0 the defect can capture an electron from the conduction-band bottom, which frees 3.66 eV. The atoms then rearrange, by 10.2 amu^½ Å in mass-weighted distance, and give 3.79 eV to phonons, which is more than that, so it gives off no light. Of that relaxation, 0.31 eV is the correction for the cell's size, mostly for the ions' polarisation beyond it. The motion and its forces are only those within the cell. An atom moves by 1.5 Å or more, so that distance is too long if a like site lies nearer. By the forces that set off that motion, the phonons' mean energy is 36 meV, and so the Huang–Rhys factor is 106. The two states' parabolas cross 0.00 eV up, which is the classical barrier to capture without light. Any error in HSE06's gap passes into these energies. This capture is at the level (0/−1), 2.05 eV above the valence-band top and 3.66 eV below the conduction-band bottom. That isn't among the levels above, since the state at a charge of −1 misses being stable by 0.08 eV where it comes nearest. In that state, with one unpaired electron and 90% of the atoms' spin on two O, one O atom nearby moves 1.0 Å, and then has 1 O at 1.33 Å, while one other O atom moves 0.6 Å.", "HSE06 often makes so wide a gap too narrow, by a few tenths of an eV or, in the widest, by over 2 eV, so levels may lie further from one edge or both than is given, and one just inside the true gap may be missed."]}, "run_times": {"this_property": ["Our DFT code, r²SCAN single point (12 atoms, 72 k-points): 15 s on 4 vCPUs (Intel Xeon).", "Our DFT code, HSE06 single point with band energies (12 atoms, 40 k-points, bands at 5 k-points): 63 s on 16 vCPUs (Intel Xeon).", "Our DFT code, r²SCAN single point with band energies (12 atoms, 126 k-points, bands at 4 k-points): 15 s on 4 vCPUs (Intel Xeon).", "Our DFT code, r²SCAN DFPT Γ-point phonons, permittivity and Born charges with their ground state (12 atoms, 72 k-points, further k-points of its own for the field's response): 29 s on 16 vCPUs (Intel Xeon).", "pydefect, finite-size charge corrections, 78 runs: 2 to 4 s each on 4 vCPUs, summing to 3.0 min.", "Its runs, timed or not, include those on the perfect crystal, and the semilocal search for the defect's structures."]}}